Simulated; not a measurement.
{"formula": "PrOF", "space_group": "R-3m", "property": "orbital make-up of the electronic states", "method": {"name": "r²SCAN, with Löwdin's projections of the states", "program": "our DFT code", "known_error": "In our tests on 61 crystals, our DFT code and VASP agreed within 0.05 eV on a centre and 1 point on a share nine times in ten, but another choice of orbitals often changes a share by 10 to 60% of itself, and typically moves a centre by 0.1 eV, or by 0.3 for an early metal's d and 0.7 for a metal's p."}, "notes": ["Our DFT code projects the states on free atoms' orbitals, made orthogonal by Löwdin's method, and our own script averages over energy, so counts and shares are approximate.", "A shell's centre is the mean energy of the middle 80% of its filled states, over all its element's atoms, and its marks are the means around their 10% and 90% points. Its count includes its share of the bonds, so a formally empty shell has one too.", "What a shell has below the lowest energy that is counted, as in the 2s bands of N, O and F, is left out, so its count can be short.", "Energies are from the valence-band top, and states are counted down to −12 eV. A shell may have gaps between its marks, so its centre is a mean and needn't be a level. Weight in a distant band can pull a mark far out, and the centre too.", "The shares of the highest filled and the lowest empty state are means over any states that are degenerate with them. Those within 0.3 eV can differ, since a flatter band nearby can outweigh that state.", "The rest of the states lies in shells that aren't named, such as most elements' outer s, or in no orbital, as between the atoms. Most metals' empty p shells aren't projected on, so their neighbours' counts and shares take in part of that weight.", "The d shell of Pr is wide enough to take in part of the neighbours' states, so its weight in the filled states can be too high.", "The remaining notes are on the crystal's structure and ground state.", "Pr is calculated as trivalent, with its 4f electrons held in the core, so their moment and levels are left out. Its PAW file is pslibrary's, regenerated with an added f projector that was set by agreement with VASP.", "Pr's filled 4f level can really lie above the anions' bands, and narrow the gap greatly.", "The gap in r²SCAN is usually too narrow, unless a real 4f level lies inside it."], "values": {"filled_shells": {"Pr 5d": {"electrons_per_atom": 1.1, "centre_eV": -2.27, "lower_mark_eV": -4.4, "upper_mark_eV": -0.7}, "O 2p": {"electrons_per_atom": 4.9, "centre_eV": -1.03, "lower_mark_eV": -1.9, "upper_mark_eV": -0.3}, "F 2p": {"electrons_per_atom": 5.6, "centre_eV": -3.81, "lower_mark_eV": -4.4, "upper_mark_eV": -2.7}}, "shares_within_0.3_eV_of_the_valence_band_top_percent": {"O 2p": 91, "Pr 5d": 4, "F 2p": 1, "the rest": 4}, "shares_within_0.3_eV_of_the_conduction_band_bottom_percent": {"Pr 5d": 82, "O 2p": 13, "F 2p": 2, "the rest": 3}, "shares_of_the_highest_filled_state_percent": {"O 2p": 93, "Pr 5d": 3, "the rest": 4}, "shares_of_the_lowest_empty_state_percent": {"Pr 5d": 84, "O 2p": 11, "F 2p": 2, "the rest": 3}}, "structure": {"cell": {"a": 4.009, "c": 19.956}, "sites": [["Pr", "6c", 0, 0, 0.2421], ["O", "6c", 0, 0, 0.1217], ["F", "6c", 0, 0, 0.3698]], "relaxed_in": "r²SCAN", "starting_structure": "a calculated one from the Materials Project"}, "ground_state": {"method": "r²SCAN", "program": "our DFT code", "energy_above_hull_meV_per_atom": 0, "magnetic_order_without_4f_moments": "none"}, "run_times": {"this_property": ["Our DFT code, r²SCAN single point with density of states (6 atoms, 8×8×8 k-mesh, 16×16×16 k-mesh for the density of states): 13 s on 16 vCPUs (Intel Xeon)."]}}